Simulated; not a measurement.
{"property": "binding of a point defect to a dislocation", "host": "BN", "host_structure": "zinc-blende", "dislocation": "perfect screw dislocation", "burgers_vector": "1/2⟨110⟩, 2.55 Å long", "line": "⟨110⟩", "form": "another bonding, which relaxed from the start 'shuffle set, in the middle of a six-membered ring' (rings as seen along the line)", "defect": "interstitial H", "series": ["Interstitials at the perfect screw dislocation (glide set) in c-BN, by defect", "Interstitial H at the dislocations of c-BN, by dislocation"], "definition": "The defect's energy in the perfect crystal less that at its best place found at the core, each over the same cell without it, so that a positive value means attraction. The defect is defined by the atoms added and removed, and may take any shape. The main value has the Fermi level at the middle of each method's own gap, and on each side the charge that HSE06 makes stable there, among those found. The cores' own bands keep their filling.", "cell": "A periodic cell of 576 atoms, 10.2 Å long along the line, has two straight dislocations of opposite sign. Each lies 13 Å from the nearest other, and the cell was strained to cancel its mean stress, except along the line. They were begun undissociated, and the cell is too small for widely split partials. One dislocation takes the defect.", "method": "Plane-wave PAW DFT in our DFT code, at 0 K, with no vibrations or spin–orbit coupling. Every run has a cutoff of 330 eV (the middle of its fade, and below the program's default for many elements) and Gaussian smearing of 0.01 eV. r²SCAN relaxed the structures, at its own lattice. The values in HSE06 and a dielectric-dependent r²SCAN hybrid (22.4% exact exchange, which is 1/ε∞ in r²SCAN) are single points on those. Each supercell's energy follows our DFT code's search for lower electronic states, magnetic ones included. The reference is a perfect supercell of 576 atoms with the same length along the line. Forces are under 0.02 eV/Å, at the k-point (¼, ¼, ¼). Charged cells have Kumagai and Oba's correction, with r²SCAN's static permittivity (a mean of 6.9), and the two cells are aligned by the potential at the atoms farthest from the cores. A charge counts only where our own test finds its carriers bound to the defect, and not spread through the cell or along a core. A carrier that only a hybrid's own relaxation would trap is missed.", "search": "At the core the learned potential PET-MAD made 91 relaxations, from unlike hollows and other places and from random leaps. At each charge of the main search another learned potential relaxed 71 starts. DFT relaxed 13 structures: the lowest of those, and at other charges its own lowest and some with a bond opened. The perfect crystal was searched likewise, with 8 in DFT.", "known_errors": "This kind of calculation missed its small check against measurements. In Si, r²SCAN binds neutral O 44% and neutral B 90% more strongly than measured, and neutral Au 53% more weakly, though measurements average over sites. A weaker check of sites, mostly against images of nitride alloys, passed with 9 of 10: in eight cases in GaN, AlN and diamond (four from one experiment) r²SCAN puts the solute on the observed side of the core, as its size alone would, and in GaN it picks the dislocation that gathers more Al, but not the one that gathers more Mg. Binding energies in other hosts, and the charge levels, are unchecked. In 15 repeats, a cell with 1.8 times the atoms changed r²SCAN's binding by 0.025 eV (3%) on average, and by up to 0.08 eV (20%) for a charged dopant in GaAs. In 5, a longer line changed it by 0.016 eV (1%) on average. In 29 random cases, two searches from different seeds, one twice as wide and neither with exchanges of atoms, gave main values within 0.05 eV in 25. For a vacancy and an interstitial in SiC they differed by 0.6 and 0.7 eV (19 and 66%). In 6 cases the energy at some charge differed by over 0.1 eV, so the other charges and the levels are less sure. On 67 bindings in 14 semiconductors, r²SCAN in VASP differed by 0.024 eV (2%) on average, and at most by 0.18 eV (43%), for Cu in InP. That leaves out five in which VASP ended in another spin state, and those in which it gave no value. In 58 tests of r²SCAN, PBEsol and RPBE on small cells, these settings gave forces within 0.5% of those at 600 eV with the default cores.", "charge": {"at_the_core": 1, "in_the_perfect_crystal": 1}, "binding_energy_eV": {"r²SCAN": 2.88, "HSE06": 2.93, "dielectric-dependent r²SCAN hybrid": 2.92}, "agreement": "All find attraction. They span 0.05 eV, or 2% of their mean size.", "by_charge": {"+1": {"r²SCAN at the core": "2 N at 1.11–1.37 Å, 0.0 μB", "r²SCAN in the perfect crystal": "1 N at 1.00 Å, 0.0 μB", "binding_eV": {"r²SCAN": 2.88, "HSE06": 2.93}}, "0": {"r²SCAN at the core": "1 N at 1.04 Å, 1.0 μB", "r²SCAN in the perfect crystal": "1 N + 1 B at 1.06–1.29 Å, 1.0 μB", "binding_eV": {"r²SCAN": 3.78, "HSE06": 3.89}}, "−1": {"r²SCAN at the core": "1 N at 1.02 Å, 0.0 μB", "r²SCAN in the perfect crystal": "1 B at 1.18 Å, 0.0 μB", "binding_eV": {"r²SCAN": 4.39, "HSE06": 4.52}}, "−3": {"r²SCAN at the core": "leaves electrons in a band", "r²SCAN in the perfect crystal": "not calculated"}}, "charge_levels": {"about": "Transitions between the charges that count, in eV above the perfect crystal's valence edge, so with no shallow, hydrogen-like ones. HSE06 has only the charges that r²SCAN makes stable in or near its gap, at the core or in the crystal. The core's are given only within the window in which the clean core stays neutral, as judged by the clean array's bands and by opening or forming a bond to trap two carriers, with like trials of one.", "r²SCAN": {"crystal's_gap": 5.0, "in_the_perfect_crystal": {"+1/0": 3.25, "0/−1": 3.45}, "window": [1.66, 3.68], "at_the_core": {"+1/0": 2.35, "0/−1": 2.83}, "binding_eV_with_the_Fermi_level_at_the_window's_ends": [2.88, 4.39]}, "HSE06": {"crystal's_gap": 5.79, "in_the_perfect_crystal": {"+1/0": 3.92, "0/−1": 3.99}, "window": [1.71, 4.51], "at_the_core": {"+1/0": 2.96, "0/−1": 3.37}, "binding_eV_with_the_Fermi_level_at_the_window's_ends": [2.93, 4.52]}}, "by_place": {"about": "r²SCAN's binding at each unlike place that it relaxed, with the charge +1 there and in the perfect crystal.", "columns": ["x from the core's middle (Å)", "y", "the clean site's volume (% over the crystal's)", "nearest atoms", "binding (eV)"], "rows": [[0.4, -0.4, 7.8, "2 N at 1.11–1.37 Å", 2.88], [1.8, 1.7, 3.5, "1 N at 1.03 Å", 2.68], [1.0, -2.0, 2.0, "1 N at 0.99 Å", 2.12], [1.6, 1.1, 4.2, "1 N at 1.00 Å", 1.61]]}, "structures_in_r²SCAN": {"about": "Of the main states. Atoms are given in Å from the guest, with z along the line, and at the core y normal to {111}. The crystal's nearest neighbours are 1.56 Å apart. An interstitial's clean site is the six nearest atoms of the clean cell. A Löwdin charge depends on its basis, and suits only a comparison of the two places.", "clean_core": {"period_ang": 2.55, "in_5.11_ang_of_line": {"rings_of_3_4_5_or_7_atoms": {}, "atoms_without_their_four_usual_neighbours": {"B bonded to 3 N": 2, "N bonded to 3 B": 2}}, "shortest_and_longest_bonds_ang": {"B–N": [1.35, 1.72]}, "least_and_greatest_bond_angle_deg": [99, 122]}, "at_the_core": {"ang_from_the_core's_middle": 0.6, "clean_site's_Voronoi_volume_percent_over_the_crystal's": 7.8, "electron's_potential_energy_at_the_clean_site_over_the_far_atoms'_eV": 0.62, "nearest_atoms": "2 N at 1.11–1.37 Å", "host_atoms_that_moved_over_0.3_bonds": 0, "Lowdin_charge_e": 0.33, "moment_added_to_the_cell_muB": 0.0, "charge_correction_eV": 0.16, "atoms": ["H 0.00 0.00 0.00", "N 0.11 0.00 -1.10", "N 0.09 0.00 1.37", "B -1.04 0.81 -1.26", "B 1.52 0.61 -0.95", "B 0.03 -1.52 1.18", "B -1.03 0.79 1.45", "B 0.03 -1.52 -1.41", "N 0.78 -2.04 -0.06", "N 2.24 0.08 0.29", "B 1.47 0.59 1.63", "N -2.34 0.19 -0.90", "N -1.48 -1.95 0.83", "N 1.38 2.17 -0.62", "N -0.93 2.24 1.11", "B 2.25 -1.49 0.11", "B -2.27 -1.41 -0.61"]}, "in_the_perfect_crystal": {"nearest_atoms": "1 N at 1.00 Å", "host_atoms_that_moved_over_0.3_bonds": 0, "Lowdin_charge_e": 0.3, "moment_added_to_the_cell_muB": 0.0, "charge_correction_eV": 0.16, "atoms": ["H 0.00 0.00 0.00", "N -0.21 0.91 0.37", "B -0.25 -1.31 0.43", "N 0.50 -1.44 -0.87", "B -0.99 1.30 -0.93", "B 1.30 1.30 0.39", "N -1.70 -1.44 0.40", "N 0.50 -1.44 1.68", "N 1.98 0.69 -0.88", "N -0.23 0.69 -2.15", "B -0.98 1.23 1.69", "B -0.25 -0.88 -2.17", "B 2.00 -0.88 -0.87", "N -2.43 0.69 -0.88", "N 1.98 0.69 1.66", "B -2.44 -0.88 -0.90", "B 2.00 -0.88 1.66", "B 1.25 1.21 -2.16"]}}, "run_times": ["r²SCAN relaxation of the host alone in the dipole's cell, with a search for lower electronic states, in our DFT code (576 atoms): 15 s on one H100.", "a search of a defect's sites and shapes, with the learned potential PET-MAD, 2 runs (576 atoms): 1,015 to 1,240 s each on 16 vCPUs (AMD EPYC).", "r²SCAN relaxation of the defect in the dipole's cell, with a search for lower electronic states, in our DFT code, 13 runs (577 atoms): 15 to 31 s each on one H100.", "relaxations with a learned potential, and not DFT, 10 runs (577 atoms): 16 to 36 s each on one shared H100.", "r²SCAN relaxation of the host after the guest has left, in the dipole's cell, with a search for lower electronic states, in our DFT code (576 atoms): 18 s on one H100.", "HSE06 single point of the defect in the dipole's cell, with a search for lower electronic states, in our DFT code, 3 runs (577 atoms): 25 to 29 s each on one H100.", "HSE06 single point of the host alone in the dipole's cell, with a search for lower electronic states, in our DFT code (576 atoms): 22 s on one H100.", "r²SCAN relaxation of carriers that the clean core traps, in the dipole's cell, with a search for lower electronic states, in our DFT code, 8 runs (576 atoms): 23 to 86 s each on one H100.", "HSE06 single point of carriers that the clean core traps, in the dipole's cell, with a search for lower electronic states, in our DFT code (576 atoms): 24 s on one H100.", "dielectric-dependent r²SCAN hybrid single point of the defect in the dipole's cell, with a search for lower electronic states, in our DFT code (577 atoms): 31 s on one H100.", "dielectric-dependent r²SCAN hybrid single point of the host alone in the dipole's cell, with a search for lower electronic states, in our DFT code (576 atoms): 36 s on one H100.", "r²SCAN relaxation of the host alone in the perfect supercell, with a search for lower electronic states, in our DFT code (576 atoms): 13 s on one H100.", "r²SCAN relaxation of the defect in the perfect supercell, with a search for lower electronic states, in our DFT code, 8 runs (577 atoms): 15 to 24 s each on one H100.", "HSE06 single point of the defect in the perfect supercell, with a search for lower electronic states, in our DFT code, 3 runs (577 atoms): 24 to 26 s each on one H100.", "HSE06 single point of the host alone in the perfect supercell, with a search for lower electronic states, in our DFT code (576 atoms): 31 s on one H100.", "dielectric-dependent r²SCAN hybrid single point of the defect in the perfect supercell, with a search for lower electronic states, in our DFT code (577 atoms): 30 s on one H100.", "dielectric-dependent r²SCAN hybrid single point of the host alone in the perfect supercell, with a search for lower electronic states, in our DFT code (576 atoms): 41 s on one H100."]}